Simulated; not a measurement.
{"formula": "LaCoP2", "space_group": "P4/nmm", "property": "orbital make-up of the electronic states", "method": {"name": "r²SCAN, with Löwdin's projections of the states", "program": "our DFT code", "known_error": "In our tests on 61 crystals, our DFT code and VASP agreed within 0.05 eV on a centre and 1 point on a share nine times in ten, but another choice of orbitals often changes a share by 10 to 60% of itself, and typically moves a centre by 0.1 eV, or by 0.3 for an early metal's d and 0.7 for a metal's p."}, "notes": ["Our DFT code projects the states on free atoms' orbitals, made orthogonal by Löwdin's method, and our own script averages over energy, so counts and shares are approximate.", "A shell's centre is the mean energy of the middle 80% of its filled states, over all its element's atoms, and its marks are the means around their 10% and 90% points. Its count includes its share of the bonds, so a formally empty shell has one too.", "Energies are from the Fermi level, and states are counted down to −12 eV, or −17 for La 5d and P 3p. A shell may have gaps between its marks, so its centre is a mean and needn't be a level. Weight in a distant band can pull a mark far out, and the centre too.", "Densities of states are of both spins, and are converged to about 5%, except beside narrow peaks and in dips. Those at the Fermi level are averaged over about 0.1 eV, so beside a steep edge they take in its tail.", "The rest of the states lies in shells that aren't named, such as most elements' outer s, or in no orbital, as between the atoms. Most metals' empty p shells aren't projected on, so their neighbours' counts and shares take in part of that weight.", "The d shell of La is wide enough to take in part of the neighbours' states, so its weight in the filled states and at the Fermi level can be too high.", "The f shell of La is empty in the free atom, so its count is mixed in from other states, and its weight in the filled states and at the Fermi level depends much on the projection.", "The remaining notes are on the crystal's structure and ground state.", "r²SCAN puts the magnetic metals Cr, Fe and Co too low in energy beside many of their compounds, so one that has been made can seem unstable, most of all where that element is among its competing phases.", "r²SCAN can give a metal moments that are too large, or that the real one lacks, and can choose the wrong order."], "caution": "The crystal's structure or ground state is in some doubt; see the notes after the results.", "values": {"filled_shells": {"La 5d": {"electrons_per_atom": 2.2, "centre_eV": null, "lower_mark_eV": null, "upper_mark_eV": -0.4}, "La 4f": {"electrons_per_atom": 0.2, "centre_eV": -2.06, "lower_mark_eV": -6.3, "upper_mark_eV": -0.3}, "Co 3d": {"electrons_per_atom": 8.0, "centre_eV": -2.2, "lower_mark_eV": -4.6, "upper_mark_eV": -0.7}, "P 3p": {"electrons_per_atom": 3.5, "centre_eV": -3.76, "lower_mark_eV": -6.6, "upper_mark_eV": -1.3}}, "states_at_the_fermi_level_per_eV_per_atom": 0.39, "mean_states_per_eV_per_atom_in_ranges_from_the_fermi_level": {"−1.5 to 0 eV": 0.74, "−0.3 to 0 eV": 0.56, "0 to 0.3 eV": 0.47, "0 to 1.5 eV": 0.48}, "shares_at_the_fermi_level_percent": {"Co 3d": 40, "P 3p": 24, "La 5d": 23, "La 4f": 5, "the rest": 8}, "states_at_the_fermi_level_per_eV_per_atom_of_its_element": {"La 5d": 0.36, "La 4f": 0.072, "Co 3d": 0.63, "P 3p": 0.19}}, "structure": {"origin_choice": 2, "cell": {"a": 3.759, "c": 10.263}, "sites": [["La", "2c", 0.25, 0.25, 0.2664], ["Co", "2a", 0.75, 0.25, 0], ["P", "2b", 0.75, 0.25, 0.5], ["P", "2c", 0.25, 0.25, 0.8863]], "relaxed_in": "r²SCAN", "starting_structure": "a guess, made by putting other elements into a known structure and scaling its cell"}, "ground_state": {"method": "r²SCAN", "program": "our DFT code", "energy_above_hull_meV_per_atom": 132, "magnetic_order": "antiferromagnetic", "kind_of_order_is_decided_in_this_method": false}, "notes_on_the_results": {"notes": ["Part of La 5d lies far down, among the s bands, which pull its lower mark down to −9.9 eV, and can pull its centre too, which comes out at −3.10 eV, so neither is given as a value.", "Within 1.5 eV of the Fermi level the density of states, per eV and atom and averaged over about 0.1 eV, is highest (1.54) at the lower end of that range. Within 1.5 eV of the Fermi level it is lowest (0.33) at +0.60 eV.", "The remaining notes are on the crystal's structure and ground state.", "The magnetic order is undecided, since the lowest states are too close to rank with confidence."]}, "run_times": {"this_property": ["Our DFT code, r²SCAN single point with density of states (32 atoms, 300 k-points, 972-point k-mesh for the density of states, spin-polarised): 6.6 min on 16 vCPUs (Intel Xeon)."]}}